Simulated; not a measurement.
{"formula": "V3(PO4)2", "space_group": "P2_1/c", "property": "orbital make-up of the electronic states", "method": {"name": "r²SCAN+U (U = 1 eV on V), with Löwdin's projections of the states", "program": "our DFT code", "known_error": "In our tests on eleven compounds of Cr to Ni, VASP's U, which acts on other orbitals than our DFT code's, gave the d states 1 to 9 points more of the valence edge, in one made the lowest empty state another band's, and moved the d states' centre up by up to 0.4 eV and the anion's p down by up to 0.6 in the five where those were compared, while another choice of orbitals often changes a share by 10 to 60% of itself."}, "notes": ["Our DFT code projects the states on free atoms' orbitals, made orthogonal by Löwdin's method, and our own script averages over energy, so counts and shares are approximate.", "A shell's centre is the mean energy of the middle 80% of its filled states, over all its element's atoms, and its marks are the means around their 10% and 90% points. Its count includes its share of the bonds, so a formally empty shell has one too.", "What a shell has below the lowest energy that is counted, as in the 2s bands of N, O and F, is left out, so its count can be short.", "Energies are from the valence-band top, and states are counted down to −12 eV. A shell may have gaps between its marks, so its centre is a mean and needn't be a level. Weight in a distant band can pull a mark far out, and the centre too.", "The U lowers the filled states of the shell that it acts on and raises the empty ones, so these figures depend on its size.", "The shares of the highest filled and the lowest empty state are means over any states that are degenerate with them. Those within 0.3 eV can differ, since a flatter band nearby can outweigh that state.", "The rest of the states lies in shells that aren't named, such as most elements' outer s, or in no orbital, as between the atoms. At the lowest empty state it is so large that the named shells are a poor description. Most metals' empty p shells aren't projected on, so their neighbours' counts and shares take in part of that weight.", "The remaining notes are on the crystal's structure and ground state.", "In our tests on oxides, the gap in r²SCAN with a U missed measured ones by 0.5 eV on average, and was about as often too wide as too narrow.", "r²SCAN+U can choose the wrong magnetic order, or give one to a crystal that really has none."], "values": {"filled_shells": {"V 3d": {"electrons_per_atom": 3.4, "centre_eV": -1.13, "lower_mark_eV": -6.2, "upper_mark_eV": -0.1}, "P 3p": {"electrons_per_atom": 1.0, "centre_eV": -8.24, "lower_mark_eV": -8.9, "upper_mark_eV": -6.0}, "O 2p": {"electrons_per_atom": 5.1, "centre_eV": -5.98, "lower_mark_eV": -9.1, "upper_mark_eV": -3.9}}, "shares_within_0.3_eV_of_the_valence_band_top_percent": {"V 3d": 85, "O 2p": 12, "P 3p": 1, "the rest": 3}, "shares_within_0.3_eV_of_the_conduction_band_bottom_percent": {"V 3d": 76, "O 2p": 6, "P 3p": 2, "the rest": 16}, "shares_of_the_highest_filled_state_percent": {"V 3d": 83, "O 2p": 13, "the rest": 3}, "shares_of_the_lowest_empty_state_percent": {"V 3d": 22, "O 2p": 2, "the rest": 76}}, "structure": {"cell": {"a": 5.327, "b": 8.265, "c": 9.184, "beta": 124.16}, "sites": [["V", "2a", 0, 0, 0], ["V", "4e", 0.0019, 0.1433, 0.6118], ["P", "4e", 0.348, 0.6994, 0.3092], ["O", "4e", 0.2018, 0.5831, 0.1515], ["O", "4e", 0.2069, 0.629, 0.7484], ["O", "4e", 0.2652, 0.6469, 0.4389], ["O", "4e", 0.3085, 0.2036, 0.1012]], "relaxed_in": "r²SCAN+U (U = 1 eV on V)", "starting_structure": "a calculated one from the Materials Project"}, "ground_state": {"method": "r²SCAN+U", "program": "our DFT code", "energy_above_hull_meV_per_atom": 81, "magnetic_order": "antiferromagnetic"}, "notes_on_the_results": {"notes": ["The remaining notes are on the crystal's structure and ground state.", "Another structure of this formula, one from the Materials Project in space group P2_1/c too but with its atoms arranged differently, lies 57 meV per atom below the crystal."]}, "run_times": {"this_property": ["Our DFT code, r²SCAN+U single point with density of states (52 atoms, 4×4×4 k-mesh, 8×8×8 k-mesh for the density of states, spin-polarised): 20 min on 16 vCPUs (AMD EPYC)."]}}